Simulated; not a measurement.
{"material": "amorphous As₁₆Te₈₄", "family": "selector and phase-change alloys", "design": {"base": "Te", "second": "As", "second_percent": 16, "third": null, "third_percent": 0, "fourth": null, "fourth_percent": 0}, "nominal_atomic_percent": {"As": 16.0, "Te": 84.0}, "method": "One cell of this glass, which learned potentials quenched from the melt and DFT then relaxed. One cell's values scatter about the glass's. The melts were cooled under a load, which was chosen to bring six trial glasses near their measured densities. So fast a quench leaves more disorder than a real glass has, and the composition may really crystallise or unmix. VASP then calculated the cells in r²SCAN+rVV10 at one k-point, without spin. A cell counts as relaxed if no force is over 0.15 eV/Å. A learned potential proposes how the ions follow a strain or a field, and directions in which it slides are pinned. That can leave one cell's modulus a fifth too high. The moduli are Voigt's averages, an upper bound. Neighbours are counted within 0.4 Å of the sum of their covalent radii but not across four-membered rings, and their means are over the atoms. The mean bond length averages each kind of bond's median. The formation energy is from the elements' crystals and molecules, whose runs had their own cutoff and k-meshes, with no correction. The electrons' responses are plain r²SCAN's. The spectrum is of independent electrons on a finer mesh, with the empty bands raised by HSE06's shift. Tauc's line is fitted where α is 100,000 to 400,000 per cm. The index is at 1550 nm, from that spectrum alone. The index leaves out the defects' absorption, below the Tauc gap or under 0.25 eV in r²SCAN. A nearly gapless cell's index can be a fifth from the others'.", "check_against_measurements": {"summary": "Against measurements on chalcogenide films and glasses, this method's mean error, and its root-mean-square error in a change, were: density 3% low and 4% (32 cases, and 1 with no value); Young's modulus 14% low and 20% (32 cases); index 7% high and 11% (18 cases); dielectric constant κ 4% high and 24% (8 cases, and 2 with no value); Tauc gap 22% low and 29% (27 cases). Over amorphous materials of all sorts, they were 1% high and 2% for 50 bond lengths, and 1% high and 13% for 53 coordination numbers. Between like materials the Tauc gap did no better than predicting no change. There were too few cases to judge dielectric constant κ. No formation energy or thermal conductivity was compared.", "properties": {"density": {"bar": "met", "least_change_taken_as_resolved": "10%"}, "Young's modulus": {"bar": "missed, with an error in a change of 20%, against a bar of 13% and 44% for predicting no change", "least_change_taken_as_resolved": "22%"}, "refractive index": {"bar": "missed, with an error in a change of 11%, against a bar of 3.5% and 22% for predicting no change", "least_change_taken_as_resolved": "13%"}, "mean bond length": {"bar": "missed, with an error in a change of 2.7% among films, against a bar of 2% and 22% for predicting no change", "least_change_taken_as_resolved": "4%"}, "mean coordination number": {"bar": "missed, with an error in a change of 13% (15% among films), against a bar of 10% and 69% for predicting no change", "least_change_taken_as_resolved": "17%"}}, "failed": {"Tauc gap, between like materials": "an error in a change of 29%, against a bar of 9% and 24% for predicting no change"}}, "atoms_in_the_cell": {"As": 16, "Te": 84}, "density_g_per_cm3": 5.708, "youngs_modulus_gpa": 18.181, "mean_coordination": 2.4, "mean_bond_length_angstrom": 2.793, "formation_energy_ev_per_atom": 0.128, "bulk_modulus_gpa": 18.525, "shear_modulus_gpa": 6.802, "failures": [], "structure_from_the_learned_potential": {"cubic_cell_side_angstrom": 14.982, "positions_angstrom": {"As": [[4.377, 6.433, 1.914], [10.669, 10.261, 3.796], [7.441, 6.438, 9.599], [10.909, 4.176, 4.061], [0.837, 1.866, 5.125], [2.54, 2.212, 6.868], [0.117, 7.109, 1.389], [8.073, 8.749, 2.307], [11.517, 4.838, 1.033], [13.337, 14.662, 7.12], [7.486, 1.511, 14.809], [12.107, 12.369, 9.958], [2.673, 11.476, 8.373], [4.749, 10.194, 7.961], [3.565, 13.663, 7.579], [14.251, 6.596, 13.607]], "Te": [[5.295, 4.023, 1.182], [12.831, 1.755, 0.377], [1.085, 7.758, 3.808], [1.559, 3.849, 14.326], [7.855, 13.004, 2.312], [7.021, 0.113, 4.979], [13.35, 9.061, 13.607], [3.097, 2.364, 1.396], [14.878, 10.0, 10.007], [5.768, 11.907, 10.551], [4.793, 13.701, 0.56], [1.709, 4.702, 7.069], [0.58, 0.822, 14.351], [6.466, 7.46, 6.144], [0.131, 14.143, 8.982], [13.771, 6.063, 9.326], [3.793, 8.924, 5.808], [6.542, 10.569, 3.392], [8.703, 3.308, 7.382], [11.352, 0.016, 13.652], [3.249, 9.683, 2.003], [5.138, 10.334, 14.966], [0.64, 5.754, 11.309], [5.451, 3.764, 4.483], [13.856, 11.186, 2.823], [7.737, 12.754, 8.366], [10.402, 7.068, 12.226], [0.811, 9.732, 0.444], [9.018, 3.141, 13.45], [14.535, 12.297, 12.513], [4.016, 0.885, 3.896], [4.56, 14.331, 9.934], [8.257, 2.184, 3.456], [10.376, 5.303, 6.413], [3.889, 8.055, 9.223], [8.722, 0.673, 10.86], [3.032, 5.645, 4.069], [6.581, 3.083, 10.567], [13.734, 0.231, 2.653], [12.338, 4.87, 13.455], [13.222, 5.519, 4.172], [12.445, 9.015, 5.292], [5.867, 1.776, 8.209], [14.599, 4.266, 2.047], [10.572, 8.962, 7.46], [2.172, 12.626, 11.884], [7.172, 6.308, 12.191], [4.329, 3.081, 12.202], [14.929, 8.187, 7.853], [9.648, 12.878, 10.829], [13.412, 0.092, 11.23], [11.842, 1.868, 4.881], [14.688, 13.166, 0.933], [5.849, 4.518, 7.113], [10.882, 8.98, 14.871], [9.382, 14.122, 6.305], [7.151, 6.568, 3.6], [3.337, 13.358, 2.855], [11.736, 12.699, 3.955], [8.869, 5.025, 0.571], [7.937, 9.035, 9.212], [6.799, 8.104, 0.079], [11.461, 12.449, 14.863], [4.455, 6.29, 12.408], [10.707, 1.278, 8.524], [9.927, 5.608, 9.873], [2.371, 6.521, 0.075], [1.488, 10.726, 6.177], [5.645, 12.655, 6.308], [3.099, 14.766, 13.458], [9.086, 9.598, 11.689], [8.707, 11.845, 14.878], [4.134, 9.06, 11.815], [0.306, 14.24, 5.274], [12.117, 9.78, 10.426], [11.778, 7.217, 2.185], [2.932, 4.33, 9.693], [6.984, 14.711, 13.014], [1.658, 1.724, 9.349], [13.859, 3.006, 6.492], [12.082, 12.311, 7.262], [9.405, 0.567, 1.488], [12.474, 2.583, 10.316], [8.739, 10.116, 5.57]]}}, "structure_relaxed_by_dft": {"cubic_cell_side_angstrom": 15.135, "positions_angstrom": {"As": [[4.43, 6.412, 2.001], [10.959, 10.247, 3.882], [7.535, 6.222, 9.869], [11.09, 4.244, 4.064], [0.758, 2.003, 5.23], [2.501, 2.316, 6.977], [0.242, 7.04, 1.402], [8.14, 8.8, 2.359], [11.635, 4.871, 0.991], [13.342, 14.868, 7.089], [7.552, 1.518, 0.004], [12.218, 12.502, 10.176], [2.563, 11.772, 8.247], [4.58, 10.311, 8.03], [3.63, 13.937, 7.557], [14.451, 6.82, 13.811]], "Te": [[5.352, 4.062, 1.196], [12.956, 1.723, 0.301], [1.254, 7.647, 3.881], [1.599, 3.73, 14.508], [8.077, 13.174, 2.501], [7.101, 0.121, 5.12], [13.446, 9.239, 13.564], [3.136, 2.433, 1.603], [14.937, 9.868, 9.774], [5.695, 12.066, 10.599], [4.742, 13.85, 0.618], [1.933, 4.903, 7.064], [0.459, 0.896, 14.345], [6.421, 7.558, 6.182], [0.021, 14.524, 8.959], [14.038, 5.736, 9.494], [3.738, 9.084, 5.778], [6.776, 10.692, 3.524], [8.868, 3.218, 7.488], [11.458, 15.106, 13.806], [3.35, 10.022, 1.901], [5.331, 10.727, 0.04], [0.774, 5.842, 11.462], [5.569, 3.765, 4.706], [14.205, 11.103, 2.518], [7.792, 12.799, 8.462], [10.545, 7.095, 12.239], [0.971, 9.904, 0.419], [8.972, 3.118, 13.654], [14.678, 12.365, 12.4], [4.035, 0.884, 4.071], [4.578, 14.551, 9.914], [8.434, 2.212, 3.644], [10.547, 5.19, 6.506], [3.503, 8.339, 9.375], [8.608, 0.523, 11.068], [2.947, 5.357, 4.023], [6.642, 3.057, 10.785], [13.901, 0.212, 2.73], [12.59, 5.027, 13.601], [13.387, 5.628, 4.184], [12.714, 9.012, 5.44], [5.717, 1.957, 8.407], [14.755, 4.365, 2.062], [10.827, 8.882, 7.548], [2.188, 12.746, 12.001], [7.333, 6.511, 12.456], [4.259, 3.26, 12.356], [14.859, 7.875, 7.847], [9.697, 12.898, 11.042], [13.373, 0.166, 11.216], [11.97, 1.926, 4.915], [14.964, 13.412, 0.956], [5.955, 4.738, 7.24], [10.976, 8.969, 14.876], [9.475, 14.246, 6.43], [7.196, 6.603, 3.708], [3.383, 13.483, 2.993], [12.106, 12.64, 4.061], [9.015, 5.096, 0.474], [7.993, 8.851, 9.198], [6.798, 8.31, 0.141], [11.754, 12.719, 0.151], [4.572, 6.521, 12.512], [10.642, 1.105, 8.549], [10.068, 5.512, 9.948], [2.483, 6.508, 0.076], [1.682, 11.152, 5.863], [5.746, 12.779, 6.436], [3.134, 14.877, 13.572], [9.101, 9.672, 11.598], [9.008, 12.065, 0.08], [4.118, 9.293, 11.891], [0.296, 14.509, 5.265], [12.15, 9.831, 10.28], [11.896, 7.317, 1.946], [2.998, 4.457, 9.868], [7.011, 14.907, 13.285], [1.45, 2.03, 9.431], [13.89, 2.918, 6.668], [12.269, 12.457, 7.354], [9.518, 0.614, 1.621], [12.229, 2.615, 10.598], [9.042, 10.242, 5.704]]}}, "run_times": ["melt and quench on a learned NEP in LAMMPS, and an anneal on PET-MAD-S 1.6, 6 runs (100 atoms): 1,145 to 1,517 s each on 4 vCPUs (AMD EPYC).", "r²SCAN+rVV10 relaxation in VASP, 6 runs (100 atoms): 979 to 3,624 s each on 16 vCPUs (AMD EPYC).", "a step, with no result, 4 runs: 67 to 185 s each on 16 vCPUs (AMD EPYC, Intel Xeon).", "r²SCAN+rVV10 elastic constants in VASP, 6 runs (100 atoms): 976 to 2,079 s each on 16 vCPUs (AMD EPYC, Intel Xeon).", "HSE06 levels in VASP, 4 runs (100 atoms): 238 to 387 s each on 16 vCPUs (AMD EPYC, Intel Xeon).", "r²SCAN optical spectrum in VASP, 4 runs (100 atoms): 508 to 1,016 s each on 16 vCPUs (AMD EPYC, Intel Xeon)."]}